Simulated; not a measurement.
{"formula": "AgRhO3", "space_group": "Pmma", "property": "magnetocrystalline anisotropy and orbital moments", "method": {"name": "r²SCAN with spin–orbit coupling, by second variation with a local stand-in for r²SCAN's exchange–correlation kernel in the spins' response", "program": "dft", "known_error": "On 20 ferromagnetic metals in our tests, given their measured structures and orders, it had the measured easy direction for 15 and the anisotropy constant within a factor of two for 10, but another order can reverse its sign."}, "notes": ["These values belong to the calculated collinear order, which may well not be the real one, and another order would have others.", "The finest k-mesh has 1,440 points, with 132 empty bands and a smearing of 0.1 eV.", "In the calculated order, spins are parallel out to 4.72 Å, and opposed in all of the Rh–Rh pairs at 5.29 Å and in 2/3 at 6.10 Å. The real crystal's pattern can be another.", "An element's sites are numbered as they come in the structure.", "The remaining notes are on the crystal's structure and ground state.", "Without a U, r²SCAN can turn an insulating oxide or halide with moments into a metal.", "r²SCAN can give a metal moments that are too large, or that the real one lacks, and can choose the wrong order."], "caution": "The crystal's structure or ground state is in some doubt; see the notes after the results.", "values": {"anisotropy_constant_MJ_per_m3": null}, "structure": {"cell": {"a": 7.216, "b": 3.046, "c": 5.292}, "sites": [["Ag", "2e", 0.25, 0, 0.4859], ["Rh", "2b", 0, 0.5, 0], ["O", "2f", 0.25, 0.5, 0.1251], ["O", "4i", 0.0302, 0, 0.7577]], "relaxed_in": "r²SCAN", "starting_structure": "a calculated one from the Alexandria database"}, "ground_state": {"method": "r²SCAN", "program": "dft", "energy_above_hull_meV_per_atom": 64, "magnetic_order": "antiferromagnetic", "kind_of_order_is_decided_in_this_method": false}, "notes_on_the_results": {"notes": ["None of the figures below is given as a value, since it is an oxide or a halide that comes out as a metal, which is often false and then spoils the anisotropy.", "Spin–orbit coupling is added to the collinear state by second variation. In r²SCAN the spin moments within atomic spheres are Ag ±0.06, Rh ±0.27, O1 ±0.13, O2 ±0.06 μB.", "The easiest direction comes out as b. Spins along c cost 0.242 meV per magnetic atom more, and along a, the hardest, 0.974. The barrier between the first two is K = 0.67 MJ/m³, to within about 0.15 from the k-points and their smearing.", "Orbital moments within atomic spheres, in second variation, with the spins along b and then along c, and positive where parallel to the atom's spin: Ag 0.023 and 0.005; Rh 0.026 and 0.013; O1 0.001 and 0.005; O2 0.003 and 0.003 μB.", "The remaining notes are on the crystal's structure and ground state.", "The magnetic order is undecided, since the lowest states are too close to rank with confidence."]}, "run_times": {"this_property": ["r²SCAN single point with force-theorem magnetic anisotropy, 2 runs (20 atoms, 180 k-points, spin-polarised): 62 s and 3.1 min (1,440-point k-mesh for the non-self-consistent bands) on 16 vCPUs (AMD EPYC).", "pymatgen, Ewald sums of magnetic dipoles: 1 s on 4 vCPUs (Intel Xeon).", "Together these used 66 vCPU-minutes."]}}